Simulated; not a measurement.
{"material": "TiN(001) on HfSi₂(111) (C49 structure)", "family": "metal films on silicides and a germanide", "design": {"metal": "TiN(001)", "substrate": "HfSi2(111)"}, "interface": "TiN(001) on HfSi₂(111) (C49 structure)", "metal_structure": "rock salt", "model": "A clean film on a clean face, at 0 K. It is strained to a common cell with at least six of its atoms to a layer, and never to a smaller one or a multiple of that, even where the two lattices match, so it usually meets the face at many different sites. The work of adhesion is the work to part them, or twice the metal's surface energy if that is less. The contact angle follows from it by the Young–Dupré equation.", "method": "r²SCAN+rVV10 with PAW at 450 eV, in the DFT code. The learned potential PET-MAD searched for the face's reconstruction and the film's placing, and DFT relaxed the lowest that it found, with the ceramic's lower half held and the film's outer layers rigid. There is no dipole correction. Each material's crystal and surface energy, and an insulator's band edges, were calculated once beforehand, and aren't among this design's timed runs.", "check_against_measurements": {"summary": "No measurement of wetting was found for these crystals, so the values are unchecked. On insulating oxides and halides, the same method's changes were 0.73 J/m² off, against 0.84 for predicting none.", "properties": {}}, "warnings": ["The film is perfectly ordered, and none of its elements is let gather at a face. Its contact angle is only formal."], "caution": "Some of these results are doubtful; see the notes after them.", "work_of_adhesion_J_per_m2": 1.46, "work_to_part_J_per_m2": 1.46, "work_to_part_before_sides_relax_J_per_m2": 2.27, "work_to_part_by_PET_MAD_J_per_m2": 0.86, "given_back_as_sides_relax_J_per_m2": {"film": 0.63, "ceramic": 0.18}, "contact_angle_degrees": 100, "metal_surface_energy_J_per_m2": 1.78, "ceramic_surface_energy_mean_of_both_faces_J_per_m2": 1.94, "first_layer_above_highest_ceramic_atom_angstrom": 1.87, "first_layer_to_nearest_ceramic_atom": {"N–Si": {"least_angstrom": 1.9, "mean_angstrom": 2.86, "film_atoms": 13, "film_atoms_near_the_least": 2, "near_means_within_angstrom": 0.35}, "N–Hf": {"least_angstrom": 2.84, "mean_angstrom": 3.8, "film_atoms": 13, "film_atoms_near_the_least": 2, "near_means_within_angstrom": 0.35}, "Ti–Si": {"least_angstrom": 2.53, "mean_angstrom": 2.85, "film_atoms": 13, "film_atoms_near_the_least": 9, "near_means_within_angstrom": 0.35}, "Ti–Hf": {"least_angstrom": 3.28, "mean_angstrom": 3.74, "film_atoms": 13, "film_atoms_near_the_least": 6, "near_means_within_angstrom": 0.35}}, "in_the_top_angstrom_of_a_cell_of_the_bare_face": "3 Si and 1 Hf", "area_angstrom2": 114.0, "film_principal_strains": [0.0436, -0.0583], "angle_as_laid_between_film_shortest_in_plane_bond_and_face_shortest_repeat_degrees": 23.8, "k_mesh": [3, 2, 1], "crystals": ["HfSi₂ is indexed in Cmcm, with a = 3.652 Å, b = 14.527 Å, c = 3.636 Å, as DFT relaxed it. It started from the Crystallography Open Database's entry 1538646, which PET-MAD relaxed first."], "structure_relaxed_by_PET_MAD": {"cell_angstrom": [[-8.38, -5.075, 0.0], [5.709, -10.151, 0.0], [0.0, 0.0, 29.09]], "elements": ["Si", "Si", "Si", "Hf", "Hf", "Hf", "Hf", "Hf", "Hf", "Si", "Si", "Si", "Si", "Si", "Si", "Si", "Si", "Si", "Si", "Si", "Si", "Hf", "Hf", "Hf", "Hf", "Hf", "Hf", "Si", "Si", "Si", "Si", "Si", "Si", "Si", "Si", "Si", "Si", "Si", "Si", "Hf", "Hf", "Hf", "Hf", "Hf", "Hf", "Si", "Si", "Si", "Si", "Si", "Si", "Si", "Si", "Si", "Si", "Si", "Si", "Hf", "Hf", "Hf", "Hf", "Hf", "Hf", "Si", "Si", "Si", "Si", "Si", "Si", "Si", "Si", "Si", "Ti", "Ti", "Ti", "Ti", "Ti", "Ti", "Ti", "Ti", "Ti", "Ti", "Ti", "Ti", "Ti", "N", "N", "N", "N", "N", "N", "N", "N", "N", "N", "N", "N", "N", "Ti", "Ti", "Ti", "Ti", "Ti", "Ti", "Ti", "Ti", "Ti", "Ti", "Ti", "Ti", "Ti", "N", "N", "N", "N", "N", "N", "N", "N", "N", "N", "N", "N", "N", "Ti", "Ti", "Ti", "Ti", "Ti", "Ti", "Ti", "Ti", "Ti", "Ti", "Ti", "Ti", "Ti", "N", "N", "N", "N", "N", "N", "N", "N", "N", "N", "N", "N", "N", "Ti", "Ti", "Ti", "Ti", "Ti", "Ti", "Ti", "Ti", "Ti", "Ti", "Ti", "Ti", "Ti", "N", "N", "N", "N", "N", "N", "N", "N", "N", "N", "N", "N", "N"], "positions_angstrom": [[-1.047, -5.669, 5.5], [-0.157, -0.594, 5.5], [-1.937, -10.744, 5.5], [-2.273, -8.102, 5.962], [-1.383, -3.026, 5.962], [-3.164, -13.177, 5.962], [1.42, -4.864, 6.672], [-6.069, -4.864, 6.672], [0.53, -9.94, 6.672], [1.228, -2.225, 6.435], [-0.553, -12.376, 6.435], [0.337, -7.3, 6.435], [-3.959, -6.479, 7.382], [2.64, -11.555, 7.382], [3.531, -6.479, 7.382], [-4.429, -9.022, 7.366], [-3.539, -3.947, 7.366], [3.06, -9.022, 7.366], [-0.208, -3.2, 8.247], [-1.988, -13.35, 8.247], [-1.098, -8.275, 8.247], [-1.446, -5.623, 8.323], [-0.556, -0.548, 8.323], [-2.336, -10.699, 8.323], [-6.022, -7.407, 9.064], [0.577, -12.482, 9.064], [1.467, -7.407, 9.064], [1.248, -4.766, 9.253], [-6.242, -4.766, 9.253], [0.358, -9.841, 9.253], [-3.964, -9.083, 9.964], [-3.073, -4.007, 9.964], [3.526, -9.083, 9.964], [-3.526, -6.544, 9.966], [3.073, -11.619, 9.966], [-4.416, -11.619, 9.966], [-7.837, -5.782, 10.773], [-1.18, -10.89, 10.724], [-0.307, -5.8, 10.729], [-1.449, -8.218, 10.915], [-0.593, -3.136, 10.953], [-2.358, -13.294, 10.93], [2.37, -4.961, 11.635], [-5.142, -4.963, 11.681], [1.478, -10.051, 11.679], [-6.375, -7.38, 11.736], [0.249, -12.485, 11.801], [1.12, -7.406, 11.794], [-3.05, -6.553, 12.445], [-2.249, -1.575, 12.581], [-3.986, -11.697, 12.46], [-3.52, -9.169, 12.421], [-2.667, -4.052, 12.542], [3.914, -9.17, 12.51], [0.596, -3.272, 13.54], [-1.366, -13.434, 13.628], [-0.434, -8.325, 13.674], [0.26, -0.652, 13.423], [-1.415, -10.792, 13.303], [-0.507, -5.688, 13.323], [-5.076, -7.582, 13.973], [1.356, -12.682, 14.24], [2.36, -7.486, 14.137], [2.056, -4.875, 14.37], [-5.624, -4.961, 14.464], [1.128, -9.948, 14.512], [-3.009, -9.202, 14.779], [-1.738, -4.378, 15.303], [4.499, -9.065, 14.846], [-2.465, -6.84, 14.742], [-1.924, -1.821, 15.343], [-3.438, -11.646, 14.807], [-6.615, -16.085, 17.139], [-7.291, -13.44, 17.264], [-7.836, -10.685, 17.203], [-8.483, -7.886, 17.262], [-3.496, -15.299, 17.183], [-4.249, -12.64, 17.114], [-4.865, -9.865, 16.65], [-5.559, -7.15, 17.35], [-0.52, -14.574, 17.232], [-1.228, -11.829, 17.304], [-10.288, -14.15, 17.301], [-10.998, -11.449, 17.3], [-6.012, -18.859, 17.242], [-8.472, -15.144, 17.273], [-9.082, -12.416, 17.253], [-9.747, -9.664, 17.132], [-4.705, -17.081, 17.227], [-5.434, -14.387, 17.345], [-6.071, -11.67, 17.136], [-6.709, -8.903, 17.238], [-1.682, -16.314, 17.247], [-2.325, -13.578, 17.281], [-3.065, -10.846, 17.311], [-3.765, -8.124, 17.339], [-4.413, -5.393, 17.315], [-7.77, -17.863, 17.093], [-7.739, -17.87, 19.346], [-8.421, -15.15, 19.371], [-9.088, -12.398, 19.35], [-9.761, -9.671, 19.309], [-4.732, -17.094, 19.323], [-5.4, -14.371, 19.352], [-6.049, -11.621, 19.323], [-6.72, -8.928, 19.352], [-1.722, -16.316, 19.374], [-2.391, -13.592, 19.361], [-3.111, -10.86, 19.356], [-3.753, -8.142, 19.385], [-4.396, -5.368, 19.39], [-6.576, -16.127, 19.309], [-7.245, -13.387, 19.324], [-7.908, -10.657, 19.287], [-8.585, -7.925, 19.304], [-3.554, -15.344, 19.323], [-4.232, -12.616, 19.307], [-4.906, -9.886, 19.369], [-5.578, -7.145, 19.348], [-0.534, -14.557, 19.327], [-1.219, -11.829, 19.327], [-10.276, -14.173, 19.357], [-10.934, -11.433, 19.358], [-5.894, -18.845, 19.322], [-6.574, -16.123, 21.478], [-7.247, -13.39, 21.478], [-7.92, -10.657, 21.478], [-8.593, -7.924, 21.478], [-3.557, -15.342, 21.478], [-4.23, -12.61, 21.478], [-4.903, -9.877, 21.478], [-5.576, -7.144, 21.478], [-0.539, -14.562, 21.478], [-1.212, -11.829, 21.478], [-10.265, -14.171, 21.478], [-10.938, -11.438, 21.478], [-5.901, -18.856, 21.478], [-8.42, -15.147, 21.478], [-9.092, -12.414, 21.478], [-9.765, -9.681, 21.478], [-4.729, -17.099, 21.478], [-5.402, -14.366, 21.478], [-6.075, -11.634, 21.478], [-6.748, -8.9, 21.478], [-1.712, -16.318, 21.478], [-2.384, -13.586, 21.478], [-3.057, -10.853, 21.478], [-3.73, -8.12, 21.478], [-4.403, -5.387, 21.478], [-7.747, -17.88, 21.478], [-7.747, -17.88, 23.59], [-8.42, -15.147, 23.59], [-9.092, -12.414, 23.59], [-9.765, -9.681, 23.59], [-4.729, -17.099, 23.59], [-5.402, -14.366, 23.59], [-6.075, -11.634, 23.59], [-6.748, -8.9, 23.59], [-1.712, -16.318, 23.59], [-2.384, -13.586, 23.59], [-3.057, -10.853, 23.59], [-3.73, -8.12, 23.59], [-4.403, -5.387, 23.59], [-6.574, -16.123, 23.59], [-7.247, -13.39, 23.59], [-7.92, -10.657, 23.59], [-8.593, -7.924, 23.59], [-3.557, -15.342, 23.59], [-4.23, -12.61, 23.59], [-4.903, -9.877, 23.59], [-5.576, -7.144, 23.59], [-0.539, -14.562, 23.59], [-1.212, -11.829, 23.59], [-10.265, -14.171, 23.59], [-10.938, -11.438, 23.59], [-5.901, -18.856, 23.59]]}, "structure_relaxed_by_DFT": {"cell_angstrom": [[-8.38, -5.075, 0.0], [5.709, -10.151, 0.0], [0.0, 0.0, 29.09]], "elements": ["Si", "Si", "Si", "Hf", "Hf", "Hf", "Hf", "Hf", "Hf", "Si", "Si", "Si", "Si", "Si", "Si", "Si", "Si", "Si", "Si", "Si", "Si", "Hf", "Hf", "Hf", "Hf", "Hf", "Hf", "Si", "Si", "Si", "Si", "Si", "Si", "Si", "Si", "Si", "Si", "Si", "Si", "Hf", "Hf", "Hf", "Hf", "Hf", "Hf", "Si", "Si", "Si", "Si", "Si", "Si", "Si", "Si", "Si", "Si", "Si", "Si", "Hf", "Hf", "Hf", "Hf", "Hf", "Hf", "Si", "Si", "Si", "Si", "Si", "Si", "Si", "Si", "Si", "Ti", "Ti", "Ti", "Ti", "Ti", "Ti", "Ti", "Ti", "Ti", "Ti", "Ti", "Ti", "Ti", "N", "N", "N", "N", "N", "N", "N", "N", "N", "N", "N", "N", "N", "Ti", "Ti", "Ti", "Ti", "Ti", "Ti", "Ti", "Ti", "Ti", "Ti", "Ti", "Ti", "Ti", "N", "N", "N", "N", "N", "N", "N", "N", "N", "N", "N", "N", "N", "Ti", "Ti", "Ti", "Ti", "Ti", "Ti", "Ti", "Ti", "Ti", "Ti", "Ti", "Ti", "Ti", "N", "N", "N", "N", "N", "N", "N", "N", "N", "N", "N", "N", "N", "Ti", "Ti", "Ti", "Ti", "Ti", "Ti", "Ti", "Ti", "Ti", "Ti", "Ti", "Ti", "Ti", "N", "N", "N", "N", "N", "N", "N", "N", "N", "N", "N", "N", "N"], "positions_angstrom": [[-1.047, -5.669, 5.5], [-0.157, -0.594, 5.5], [-1.937, -10.744, 5.5], [-2.273, -8.102, 5.962], [-1.383, -3.026, 5.962], [-3.164, -13.177, 5.962], [1.42, -4.864, 6.672], [-6.069, -4.864, 6.672], [0.53, -9.94, 6.672], [1.228, -2.225, 6.435], [-0.553, -12.376, 6.435], [0.337, -7.3, 6.435], [-3.959, -6.479, 7.382], [2.64, -11.555, 7.382], [3.531, -6.479, 7.382], [-4.429, -9.022, 7.366], [-3.539, -3.947, 7.366], [3.06, -9.022, 7.366], [-0.208, -3.2, 8.247], [-1.988, -13.35, 8.247], [-1.098, -8.275, 8.247], [-1.446, -5.623, 8.323], [-0.556, -0.548, 8.323], [-2.336, -10.699, 8.323], [-6.022, -7.407, 9.064], [0.577, -12.482, 9.064], [1.467, -7.407, 9.064], [1.248, -4.766, 9.253], [-6.242, -4.766, 9.253], [0.358, -9.841, 9.253], [-3.964, -9.083, 9.964], [-3.073, -4.007, 9.964], [3.526, -9.083, 9.964], [-3.526, -6.544, 9.966], [3.073, -11.619, 9.966], [-4.416, -11.619, 9.966], [-7.82, -5.782, 10.788], [-1.176, -10.882, 10.76], [-0.293, -5.793, 10.743], [-1.439, -8.218, 10.9], [-0.6, -3.135, 10.947], [-2.35, -13.3, 10.942], [2.348, -4.953, 11.656], [-5.147, -4.946, 11.676], [1.469, -10.037, 11.684], [-6.374, -7.365, 11.748], [0.236, -12.464, 11.834], [1.121, -7.395, 11.808], [-3.078, -6.58, 12.422], [-2.233, -1.553, 12.584], [-3.982, -11.696, 12.468], [-3.512, -9.16, 12.416], [-2.669, -4.065, 12.528], [3.916, -9.153, 12.483], [0.585, -3.249, 13.528], [-1.33, -13.416, 13.678], [-0.386, -8.313, 13.638], [0.261, -0.623, 13.482], [-1.383, -10.78, 13.384], [-0.516, -5.692, 13.352], [-5.098, -7.587, 14.01], [1.386, -12.688, 14.283], [2.375, -7.462, 14.174], [1.959, -4.848, 14.445], [-5.553, -4.972, 14.492], [1.156, -9.914, 14.549], [-3.05, -9.198, 14.808], [-1.837, -4.342, 15.231], [4.464, -9.027, 14.839], [-2.522, -6.83, 14.729], [-1.912, -1.794, 15.292], [-3.449, -11.618, 14.837], [-6.596, -16.079, 17.094], [-7.3, -13.459, 17.179], [-7.826, -10.705, 17.135], [-8.466, -7.869, 17.179], [-3.498, -15.284, 17.144], [-4.256, -12.636, 17.093], [-4.86, -9.844, 16.616], [-5.545, -7.136, 17.241], [-0.535, -14.582, 17.153], [-1.203, -11.839, 17.19], [-10.275, -14.154, 17.21], [-10.988, -11.45, 17.218], [-6.032, -18.882, 17.212], [-8.475, -15.155, 17.244], [-9.074, -12.416, 17.195], [-9.754, -9.654, 17.06], [-4.705, -17.098, 17.182], [-5.437, -14.398, 17.289], [-6.08, -11.68, 17.068], [-6.731, -8.902, 17.19], [-1.684, -16.316, 17.191], [-2.312, -13.574, 17.229], [-3.057, -10.833, 17.274], [-3.755, -8.127, 17.28], [-4.396, -5.392, 17.274], [-7.755, -17.862, 17.016], [-7.747, -17.876, 19.264], [-8.424, -15.155, 19.3], [-9.092, -12.387, 19.276], [-9.76, -9.664, 19.204], [-4.72, -17.095, 19.248], [-5.397, -14.384, 19.277], [-6.05, -11.633, 19.255], [-6.717, -8.937, 19.282], [-1.714, -16.313, 19.305], [-2.395, -13.584, 19.274], [-3.096, -10.862, 19.262], [-3.746, -8.156, 19.298], [-4.393, -5.381, 19.325], [-6.583, -16.132, 19.241], [-7.248, -13.392, 19.253], [-7.913, -10.663, 19.229], [-8.571, -7.925, 19.226], [-3.548, -15.341, 19.261], [-4.237, -12.62, 19.252], [-4.912, -9.895, 19.276], [-5.574, -7.149, 19.27], [-0.536, -14.559, 19.264], [-1.22, -11.831, 19.247], [-10.263, -14.171, 19.278], [-10.938, -11.441, 19.288], [-5.903, -18.854, 19.27], [-6.574, -16.128, 21.402], [-7.247, -13.395, 21.402], [-7.92, -10.662, 21.402], [-8.593, -7.929, 21.402], [-3.557, -15.347, 21.402], [-4.23, -12.614, 21.402], [-4.902, -9.881, 21.402], [-5.575, -7.148, 21.402], [-0.539, -14.566, 21.402], [-1.212, -11.833, 21.402], [-10.264, -14.176, 21.402], [-10.937, -11.443, 21.402], [-5.901, -18.861, 21.402], [-8.419, -15.152, 21.402], [-9.092, -12.419, 21.402], [-9.765, -9.686, 21.402], [-4.729, -17.104, 21.402], [-5.402, -14.371, 21.402], [-6.075, -11.638, 21.402], [-6.748, -8.905, 21.402], [-1.712, -16.323, 21.402], [-2.384, -13.59, 21.402], [-3.057, -10.857, 21.402], [-3.73, -8.124, 21.402], [-4.403, -5.392, 21.402], [-7.746, -17.885, 21.402], [-7.746, -17.885, 23.515], [-8.419, -15.152, 23.515], [-9.092, -12.419, 23.515], [-9.765, -9.686, 23.515], [-4.729, -17.104, 23.515], [-5.402, -14.371, 23.515], [-6.075, -11.638, 23.515], [-6.748, -8.905, 23.515], [-1.712, -16.323, 23.515], [-2.384, -13.59, 23.515], [-3.057, -10.857, 23.515], [-3.73, -8.124, 23.515], [-4.403, -5.391, 23.515], [-6.574, -16.128, 23.515], [-7.247, -13.395, 23.515], [-7.92, -10.662, 23.515], [-8.593, -7.929, 23.515], [-3.557, -15.347, 23.515], [-4.23, -12.614, 23.515], [-4.902, -9.881, 23.515], [-5.575, -7.148, 23.515], [-0.539, -14.566, 23.515], [-1.212, -11.833, 23.515], [-10.264, -14.176, 23.515], [-10.937, -11.443, 23.515], [-5.901, -18.861, 23.515]]}, "notes_on_the_results": {"warnings": ["The ceramic's top, from which the height is taken, is at its highest Si, and 0.41 Å above the bare face's. Of the atoms in its outer 1 Å, 2 of 9 Si have risen by 0.38 to 0.41 Å, 1 of 3 Hf has risen by 0.16 Å, 1 of 9 Si has sunk by 0.15 Å and 1 of 3 Hf has sunk by 0.11 Å. The rest have kept their heights within 0.1 Å."]}, "run_times": ["search of a film's placings with PET-MAD (176 atoms): 174 s on 16 vCPUs (AMD EPYC).", "r²SCAN+rVV10 relaxation of a slab, 5 runs (72 to 176 atoms): 75 to 505 s each on 16 vCPUs (AMD EPYC, Intel Xeon)."]}